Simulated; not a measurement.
{"formula": "Fe5Co3", "space_group": "P4/mmm", "property": "magnetic ground state among collinear orders", "method": {"name": "r²SCAN", "program": "dft", "known_error": "On metals of V to Ni other than oxides and halides in our tests, it told rightly whether a magnet has a net moment or is an antiferromagnet in 82 of 96, made strong magnets' net moments 14% too large on average, and gave moments to 13 of 22 that have no magnetic order. Its competing phases and elements may have used any of our builds. Put on one zero, their energies agreed within 0.13 meV per atom in nine of ten, but about one magnetic run in fifty ended in another state."}, "notes": ["The moments are spins alone, and a site's is that within a sphere whose radius is about 0.4 of its atom's shortest bond.", "A label such as Fe1 counts that element's sites, in the structure's order.", "Moments that are too large can reverse the polarisation's sign, as they do in iron.", "r²SCAN puts the magnetic metals Cr, Fe and Co too low in energy beside many of their compounds, so one that has been made can seem unstable, most of all where that element is among its competing phases.", "In our tests r²SCAN made most magnetic metals' net moments too large, a few by over half. A weak moment can be several times too large, and even a large one may not be real."], "caution": "Some of these results are doubtful; see the notes after them.", "values": {"magnetic_order": "ferromagnetic", "kind_of_order_is_decided_in_this_method": true, "net_moment_μB_per_formula_unit": 19.68, "magnetisation_T": 2.5, "site_moments_μB": {"Fe1": 3.06, "Fe2": 2.95, "Fe3": 2.94, "Co1": 1.96, "Co2": 1.95}, "spin_polarisation_at_fermi_level_percent": -24, "list_of_orders": [{"order": "parallel spins", "energy_meV_per_magnetic_atom": 0}, {"order": "spins opposed in none of the Co1–Fe3 pairs at 2.45 Å, none of the Co2–Fe2 pairs at 2.45 Å, all of the Co2–Fe1 pairs at 2.45 Å, none of the Fe2–Fe3 pairs at 2.49 Å and none of the Co2–Fe3 pairs at 2.90 Å (1.3 to 1.9 μB on Co)", "energy_meV_per_magnetic_atom": 213}, {"order": "spins opposed in none of the Co1–Fe3 pairs at 2.45 Å, all of the Co2–Fe2 pairs at 2.45 Å, none of the Co2–Fe1 pairs at 2.45 Å, none of the Fe2–Fe3 pairs at 2.49 Å and all of the Co2–Fe3 pairs at 2.90 Å (1.2 to 2.0 μB on Co)", "energy_meV_per_magnetic_atom": 227}]}, "structure": {"cell": {"a": 2.83, "c": 11.454}, "sites": [["Fe", "1a", 0, 0, 0], ["Fe", "2g", 0, 0, 0.2472], ["Fe", "2h", 0.5, 0.5, 0.3772], ["Co", "1b", 0, 0, 0.5], ["Co", "2h", 0.5, 0.5, 0.1237]], "relaxed_in": "r²SCAN", "starting_structure": "a calculated one from the Alexandria database"}, "ground_state": {"method": "r²SCAN", "program": "dft", "energy_above_hull_meV_per_atom": 2}, "notes_on_the_results": {"notes": ["By their coarse meshes of k-points, the list's energies can be several meV off.", "The polarisation is averaged over about 0.1 eV, and is negative since it favours the minority spin.", "This is the lowest state found from 39 collinear starts. The list's distances and energies, per Fe or Co atom, are from rougher runs with fewer k-points, on the structure relaxed from parallel spins. With the two compared states relaxed and with the full k-points, the best other state lies 205 meV per Fe or Co atom higher. The list leaves out further states, from +229 up."]}}